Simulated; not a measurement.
{"formula": "Mo2AlB2", "space_group": "P4/mbm", "property": "plasma frequency and Fermi velocity", "method": {"name": "r²SCAN", "program": "The DFT code and BoltzTraP2 26.3.1", "known_error": "In our tests on 28 metals, its plasma frequencies missed the measured ones by 13% in the median and were mostly too high, most of all in the magnets Fe and FeSn, at 1.7 and 2.6 times the measured."}, "notes": ["BoltzTraP2 interpolated the bands from 441 irreducible k-points. The sums over the Fermi surface are at 300 K, without spin–orbit coupling. The plasma frequency is Drude's, unscreened. All electrons are taken to have one mean free path λ, which isn't calculated. Correlations that make electrons heavier are left out."], "values": {"plasma_frequency_eV": 4.49, "rms_fermi_velocity_1e5_m_per_s": 4.31, "resistivity_times_mean_free_path_1e-16_ohm_m2": 11.7, "lowest_plasma_frequency_eV": 3.78, "highest_plasma_frequency_eV": 5.64, "resistivity_times_mean_free_path_along_best_axis_1e-16_ohm_m2": 8.01, "resistivity_times_mean_free_path_along_worst_axis_1e-16_ohm_m2": 15.1}, "structure": {"cell": {"a": 5.852, "c": 3.159}, "sites": [["Mo", "4g", 0.1744, 0.6744, 0], ["Al", "2b", 0, 0, 0.5], ["B", "4h", 0.3883, 0.8883, 0.5]], "relaxed_in": "r²SCAN", "starting_structure": "a calculated one from the Alexandria database"}, "ground_state": {"method": "r²SCAN", "program": "dft", "energy_above_hull_meV_per_atom": 0, "magnetic_order": "none"}, "notes_on_the_results": {"notes": ["The plasma frequency is 3.78 eV in the ab plane and 5.64 along c, with a root mean square of 4.49. On their own k-mesh, these sums have 0.45 states per eV and atom at the Fermi level.", "The resistivity times λ is 15.1 × 10⁻¹⁶ Ω m² in the ab plane and 8.01 along c, with a harmonic mean of 11.7."]}, "run_times": {"this_property": ["r²SCAN single point with band energies (10 atoms, 400 k-points, bands at 80 k-points): 9 s on 4 vCPUs (AMD EPYC).", "r²SCAN single point with band energies, 4 runs (10 atoms, 400 k-points): from 6 s (bands at 190 k-points) to 10 s (bands at 320 k-points) on 16 vCPUs (AMD EPYC), summing to 33 s.", "BoltzTraP2, band interpolation and Boltzmann transport, 3 runs (10 atoms, 5 bands): from 8 s (80 irreducible k-points) to 9 s (441 irreducible k-points) on 4 vCPUs (AMD EPYC), summing to 26 s.", "Together these used 11 vCPU-minutes."]}}